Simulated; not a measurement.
{"formula": "NaMgCl3", "space_group": "R-3", "property": "orbital make-up of the electronic states", "method": {"name": "r²SCAN, with Löwdin's projections of the states", "program": "our DFT code", "known_error": "In our tests on 61 crystals, our DFT code and VASP agreed within 0.05 eV on a centre and 1 point on a share nine times in ten, but another choice of orbitals often changes a share by 10 to 60% of itself, and typically moves a centre by 0.1 eV, or by 0.3 for an early metal's d and 0.7 for a metal's p."}, "notes": ["Our DFT code projects the states on free atoms' orbitals, made orthogonal by Löwdin's method, and our own script averages over energy, so counts and shares are approximate.", "A shell's centre is the mean energy of the middle 80% of its filled states, over all its element's atoms, and its marks are the means around their 10% and 90% points. Its count includes its share of the bonds, so a formally empty shell has one too.", "Energies are from the valence-band top, and states are counted down to −17 eV. A shell may have gaps between its marks, so its centre is a mean and needn't be a level. Weight in a distant band can pull a mark far out, and the centre too.", "The shares of the highest filled and the lowest empty state are means over any states that are degenerate with them. Those within 0.3 eV can differ, since a flatter band nearby can outweigh that state.", "The remaining notes are on the crystal's structure and ground state.", "The gap of a halide in r²SCAN is typically 25 to 35% too narrow, by our tests."], "caution": "Some of these results are doubtful; see the notes after them.", "values": {"filled_shells": {"Cl 3p": {"electrons_per_atom": 5.8, "centre_eV": -1.07, "lower_mark_eV": -2.5, "upper_mark_eV": -0.2}}, "shares_within_0.3_eV_of_the_valence_band_top_percent": {"Cl 3p": 99, "the rest": 1}, "shares_within_0.3_eV_of_the_conduction_band_bottom_percent": {"Cl 3p": 3, "the rest": 97}, "shares_of_the_highest_filled_state_percent": {"Cl 3p": 99, "the rest": 1}, "shares_of_the_lowest_empty_state_percent": {"Cl 3p": 1, "the rest": 99}}, "structure": {"cell": {"a": 6.514, "c": 18.583}, "sites": [["Na", "6c", 0, 0, 0.147], ["Mg", "6c", 0, 0, 0.3393], ["Cl", "18f", 0.0096, 0.3715, 0.9233]], "relaxed_in": "r²SCAN", "starting_structure": "a calculated one from the Materials Cloud three-dimensional crystals database, as copied in the data set Massive Atomic Diversity"}, "ground_state": {"method": "r²SCAN", "program": "our DFT code", "energy_above_hull_meV_per_atom": 6, "magnetic_order": "none"}, "notes_on_the_results": {"notes": ["The rest of the states lies in shells that aren't named, such as most elements' outer s, or in no orbital, as between the atoms. At the conduction-band bottom it is so large that the named shells are a poor description. Most metals' empty p shells aren't projected on, so their neighbours' counts and shares take in part of that weight.", "The remaining notes are on the crystal's structure and ground state.", "Only estimates put some other structures of this formula higher, so one may still be lower. They rest partly on a stored DFT result in our DFT code's r²SCAN+rVV10, shifted by a fit to the scale of our DFT code's r²SCAN, and partly on structures that a learned potential relaxed, and DFT didn't."]}, "run_times": {"this_property": ["Our DFT code, r²SCAN single point with density of states (10 atoms, 5×5×5 k-mesh, 11×11×11 k-mesh for the density of states): 13 s on 16 vCPUs (AMD EPYC)."]}}